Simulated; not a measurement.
{"formula": "WRu7", "space_group": "P-6m2", "property": "electron–phonon coupling and superconductivity", "method": {"name": "Harmonic phonons and their coupling to the electrons by linear response in r²SCAN, without spin–orbit coupling, and then the isotropic Eliashberg equations, with an assumed μ* of 0.13, the conventional value (arXiv:cond-mat/9604124), which we take at the phonons' root mean square energy", "program": "dft", "known_error": "In our tests on 39 superconductors it gave 0.3 to 5.5 times the measured transition temperature, and typically 1.3 times, on 20 its λ was typically 1.5 times the value inferred from experiment, and a few metals that hardly superconduct, or don't, got transitions of up to 12 K."}, "notes": ["The mesh of phonons stands for a supercell 13 Å wide. The electrons' smearing of 0.4 eV, with which the phonons were calculated, can hide a weak charge-density wave.", "Spin–orbit coupling is left out, which may matter with W.", "Our own script gets the gap at 0 K, which is Δ and not 2Δ, from the isotropic transition by Mitrović's fit, the coherence length from that gap, and the penetration depth from λ and the plasma energy, as means over directions for a crystal without defects."], "caution": "Some of these results are doubtful; see the notes after them.", "values": {"electron_phonon_coupling_lambda": 0.53, "lambda_by_the_element_that_moves": {"W": 0.06, "Ru": 0.47}, "three_lowest_branches_share_of_lambda_percent": 9, "most_strongly_coupled_share_of_the_zone_that_gives_half_of_lambda_percent": 40, "superconducting_temperature_K": 2.3, "superconducting_temperature_at_other_mu_star_K": {"0.10": 3.8, "0.16": 1.3}, "superconducting_temperature_anisotropic_K": 2.5, "superconducting_temperature_by_mcmillans_formula_K": 2.5, "superconducting_temperature_by_allen_and_dynes_formula_K": 2.6, "superconducting_gap_meV": 0.35, "gap_spread_percent": 45, "london_penetration_depth_nm": 41, "coherence_length_nm": 180, "sommerfeld_coefficient_with_phonon_enhancement_mJ_per_K2_per_mol_of_formula_units": 25, "states_of_both_spins_at_fermi_level_per_eV_per_atom": 0.87, "plasma_energy_eV": 6.0, "root_mean_square_fermi_speed_1e6_m_per_s": 0.47, "coupling_weighted_logarithmic_mean_phonon_energy_meV": 23, "coupling_weighted_root_mean_square_phonon_energy_meV": 24, "lambda_times_mean_square_phonon_energy_meV2": 300, "phonon_energy_below_which_half_of_lambda_lies_meV": 23, "highest_phonon_energy_meV": 33}, "structure": {"cell": {"a": 5.44, "c": 4.299}, "sites": [["W", "1a", 0, 0, 0], ["Ru", "1d", "1/3", "2/3", 0.5], ["Ru", "3j", 0.4966, 0.5034, 0], ["Ru", "3k", 0.8309, 0.1691, 0.5]], "relaxed_in": "r²SCAN", "starting_structure": "an ordered model of a disordered alloy, made by putting other elements into a structure from the Materials Project or the Crystallography Open Database and relaxing it with the learned potential PET-OMat"}, "ground_state": {"method": "r²SCAN", "program": "dft", "energy_above_hull_meV_per_atom": 0, "magnetic_order": "none"}, "notes_on_the_results": {"notes": ["The density of states is averaged over much less than 0.1 eV, and a mean over that range differs from it.", "The anisotropic transition temperature is from equations that let the gap vary over the Fermi surface, and follow the density of states away from the Fermi level. At a quarter of that temperature, the middle 90% of the states at the Fermi level have gaps of 0.27 to 0.43 meV, a spread of 45% of their mean.", "With an eighth of the points on the mesh for the Fermi surface, λ comes out 9% lower, and the transition 0.9 K lower. That is usually mostly the coarser mesh's own error, and no error bar. The full mesh's density of states is within 3% of the converged one. The phonons' own mesh wasn't refined. The phonons were calculated directly at none of the wavevectors that would double the primitive cell, so an instability there could be missed."]}, "run_times": {"this_property": ["r²SCAN single point, 2 runs (8 atoms): 8 s (150 k-points) and 19 s (972 k-points) on 4 vCPUs (AMD EPYC).", "r²SCAN relaxation (8 atoms, 441 k-points, 5 steps): 16 s on 4 vCPUs (AMD EPYC).", "r²SCAN relaxation (8 atoms, 972 k-points, 4 steps): 11 s on 16 vCPUs (AMD EPYC).", "r²SCAN DFPT electron–phonon coupling with its ground state, Boltzmann resistivity and Eliashberg equations (8 atoms, 9×9×9 k-mesh, 3×3×3 q-mesh, 20×20×20 fine k- and q-mesh): 2.5 h on 60 vCPUs (Intel Xeon).", "Together these used 150 vCPU-hours."]}}